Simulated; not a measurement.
{"formula": "NaCaP3O9", "space_group": "P-1", "property": "effective masses", "method": {"name": "r²SCAN without spin–orbit coupling or phonons, as the bare bands' conductivity masses, averaged over each edge's carriers at 300 K", "program": "The DFT code and BoltzTraP2 26.3.1", "known_error": "We have no test on bands as narrow as its holes', whose masses depend strongly on the functional, and whose real carriers often hop as small polarons, while in our tests the electrons' masses of 12 semiconductors were 8% off HSE06's."}, "notes": ["A carrier's mass is the harmonic mean over directions.", "The distance to the next band is the least at one k-point, among the states within 0.1 eV of the edge.", "Coordinates of k are in the reciprocal axes of the conventional cell.", "The remaining notes are on the crystal's structure and ground state.", "The gap in r²SCAN is typically 20 to 30% too narrow, by our tests."], "structure": {"cell": {"a": 6.734, "b": 6.943, "c": 7.633, "alpha": 83.57, "beta": 81.29, "gamma": 82.87}, "sites": [["Na", "2i", 0.0353, 0.1257, 0.1595], ["Ca", "2i", 0.4869, 0.7741, 0.863], ["P", "2i", 0.1157, 0.6147, 0.2198], ["P", "2i", 0.3106, 0.8351, 0.4477], ["P", "2i", 0.3329, 0.298, 0.7762], ["O", "2i", 0.1222, 0.3646, 0.7111], ["O", "2i", 0.1598, 0.7677, 0.0689], ["O", "2i", 0.1805, 0.4061, 0.1968], ["O", "2i", 0.191, 0.669, 0.3958], ["O", "2i", 0.2622, 0.8432, 0.6436], ["O", "2i", 0.2855, 0.0154, 0.3247], ["O", "2i", 0.328, 0.1167, 0.9043], ["O", "2i", 0.4191, 0.4573, 0.8448], ["O", "2i", 0.4569, 0.2563, 0.5859]], "relaxed_in": "r²SCAN", "starting_structure": "a calculated one from the Materials Project"}, "values": {"electron_mass_mₑ": 0.53, "electron_masses_by_direction_mₑ": {"at 5° from a": 0.49, "at 20° from [011]": 0.53, "at 19° from [01−1]": 0.6}, "electron_density_of_states_mass_mₑ": 0.53, "effective_density_of_conduction_states_at_300_K_per_cm3": 9.7e+18, "conduction_bottom_at": "Γ", "distance_to_the_next_conduction_band_eV": 1.63, "hole_mass_mₑ": 6.2, "hole_masses_by_direction_mₑ": {"at 21° from the normal to the ac plane": 3.6, "at 8° from [101]": 7.5, "at 22° from [10−1]": 13}, "hole_density_of_states_mass_mₑ": 7.5, "effective_density_of_valence_states_at_300_K_per_cm3": 5.1e+20, "valence_top_at": "near k = (0.09, −0.1, 0.35)", "distance_to_the_next_valence_band_eV": 0.01}, "ground_state": {"method": "r²SCAN", "program": "dft", "energy_above_hull_meV_per_atom": 0, "magnetic_order": "none"}, "run_times": {"this_property": ["r²SCAN single point with band energies, 6 runs (28 atoms, 36 k-points): from 8 s (bands at 1 k-point) to 24 s (bands at 292 k-points) on 16 vCPUs (AMD EPYC), summing to 1.9 min.", "BoltzTraP2, band interpolation and Boltzmann transport (28 atoms, 8 bands, 598 irreducible k-points): 12 s on 4 vCPUs (AMD EPYC).", "Together these used 31 vCPU-minutes."]}}